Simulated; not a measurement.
{"formula": "TiIr6Ga5", "space_group": "Immm", "property": "relaxed structure and formation energy", "method": {"name": "r²SCAN", "program": "our DFT code", "known_error": "On alloys and other crystals with few anions or none in our tests, it missed measured formation enthalpies by 0.05 eV per atom and volumes by 1.5% on average. Its competing phases and elements may have used any of our builds. Put on one zero, their energies agreed within 0.13 meV per atom in nine of ten, but about one magnetic run in fifty ended in another state."}, "notes": ["A learned potential took the relaxation's first steps, and DFT finished it. No distortion of lower symmetry was looked for, except any that an order of spins or orbitals brings, so the crystal may be unstable against one.", "The values with spin–orbit coupling rest on a further run, with no atom moved. All the others leave it out. In our tests on six compounds, our DFT code and VASP differed by 0.01 eV per atom on average in the coupling's effect on the formation energy.", "The hull is built from a list of measured and predicted phases of these elements, in the same method. Most of those were relaxed by a learned potential and then loosely by DFT, which in a few left the potential's cell as it was.", "In our tests the cohesive energies of 22 transition metals missed by 0.4 eV per atom on average, and a compound carries its elements' errors in proportion.", "The states at the Fermi level are averaged over about 0.1 eV.", "A label such as Ir1 counts that element's sites, in the structure's order.", "The formation energy is relative to ω-Ti (lower in r²SCAN than its usual form), fcc Ir and α-Ga.", "Our list of phases has no other structure of this formula, so none was compared."], "values": {"formation_energy_eV_per_atom": -0.571, "energy_above_hull_meV_per_atom": 34, "cohesive_energy_eV_per_atom": 5.71, "band_gap_eV": 0.0, "states_at_fermi_level_per_eV_per_atom": 0.27, "unenhanced_sommerfeld_coefficient_mJ_per_K2_per_mol_of_atoms": 0.65, "density_g_per_cm3": 15.29, "volume_Å3_per_atom": 14.03, "magnetic_order": "none", "formation_energy_with_spin_orbit_eV_per_atom": -0.545, "band_gap_with_spin_orbit_eV": 0.0, "states_at_fermi_level_with_spin_orbit_per_eV_per_atom": 0.28, "dimensions_of_bonding": 3, "is_polar": false, "nearest_neighbours_Å": {"Ir–Ga": 2.61, "Ti–Ir": 2.66}, "neighbours": {"Ti": "8 Ir (4 at 2.66 and 4 at 2.67 Å) and 4 Ga at 2.88 Å", "Ir1": "6 Ga (2 at 2.61, 2 at 2.62 and 2 at 2.63 Å), 2 Ti at 2.67 Å and 4 Ir at 2.93 Å", "Ir2": "7 Ga at 2.62 to 2.67 Å, 1 Ti at 2.66 Å and 4 Ir (2 at 2.90 and 2 at 2.93 Å)", "Ga1": "8 Ir (4 at 2.61 and 4 at 2.64 Å) and 4 Ga at 2.94 Å", "Ga2": "8 Ir (2 at 2.62 and 6 at 2.63 Å) and 4 Ga (2 at 2.94 and 2 at 2.95 Å)", "Ga3": "8 Ir (2 at 2.62, 4 at 2.65 and 2 at 2.67 Å), 2 Ti at 2.88 Å and 2 Ga at 2.95 Å"}, "lowest_mixture_of_other_formulas": [{"formula": "Ir3Ga5", "space_group": "P-4n2", "share_of_atoms": 0.667, "formation_energy_eV_per_atom": -0.517, "structure_is_from": "the Materials Project"}, {"formula": "TiIr3", "space_group": "Pm-3m", "share_of_atoms": 0.333, "formation_energy_eV_per_atom": -0.782, "structure_is_from": "the Materials Project"}], "energy_above_that_mixture_meV_per_atom": 34}, "structure": {"cell": {"a": 4.132, "b": 6.578, "c": 12.385}, "sites": [["Ti", "2a", 0, 0, 0], ["Ir", "4h", 0, 0.2428, 0.5], ["Ir", "8l", 0, 0.252, 0.1676], ["Ga", "2d", 0.5, 0, 0.5], ["Ga", "4i", 0, 0, 0.3316], ["Ga", "4j", 0.5, 0, 0.1616]], "relaxed_in": "r²SCAN", "before_relaxation": {"source": "a calculated one from the Alexandria database", "space_group": "Immm", "cell": {"a": 4.168, "b": 6.67, "c": 12.473}, "sites": [["Ti", "2a", 0, 0, 0], ["Ir", "4h", 0, 0.2443, 0.5], ["Ir", "8l", 0, 0.2518, 0.1675], ["Ga", "2d", 0.5, 0, 0.5], ["Ga", "4i", 0, 0, 0.3315], ["Ga", "4j", 0.5, 0, 0.1617]]}}, "notes_on_the_results": {"notes": ["No lower state came from starting with parallel spins."]}, "run_times": {"relaxation_and_ground_state": ["The learned potential PET-MAD, first guess at the structure, which DFT may not use (12 atoms): 15 s on 4 vCPUs (AMD EPYC).", "Our DFT code, r²SCAN single point, 5 runs (12 atoms): from 17 s (192 k-points, light settings) to 65 s (480 k-points) on 4 vCPUs (Intel Xeon), summing to 3.4 min.", "Our DFT code, r²SCAN relaxation (12 atoms, 243 k-points, 5 steps): 9 s on 16 vCPUs (AMD EPYC).", "Our DFT code, r²SCAN single point with band energies (12 atoms, 300 k-points, bands at 210 k-points): 10 s on 16 vCPUs (AMD EPYC).", "Our DFT code, r²SCAN single point with density of states (12 atoms, 135 k-points, 1,080-point k-mesh for the density of states): 9 s on 16 vCPUs (AMD EPYC).", "Our DFT code, r²SCAN+SOC single point with density of states (12 atoms, 135 k-points, 1,080-point k-mesh for the density of states): 25 s on 16 vCPUs (AMD EPYC).", "Together these used 29 vCPU-minutes."]}}